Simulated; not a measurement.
{"title": "On CdF₂(111), one Cd atom takes 1 Cl in exchange for the surface's halide", "sort": "ligand exchange", "process": "A model of a step in thermal atomic layer etching. Materials and reagents are varied systematically, so this pair needn't be a known or workable etch.", "surface": "CdF₂(111). The reacting atom is one of the top Cd atoms, chosen for its low coordination. It starts with 7 F as neighbours, of which no F is terminal.", "notation": "Each energy is that of its equation's right side less the left, so it's negative where energy is released. What isn't in square brackets is a gas.", "series": [{"series": "On fluorides and fluorinated surfaces, a metal atom takes 1 Cl in exchange for the surface's halide", "what_changes": "the surface", "here": "CdF₂(111)"}, {"series": "On the (111) face of a fluorite difluoride, a metal atom takes 1 Cl in exchange for the surface's halide", "what_changes": "the compound", "here": "CdF₂"}, {"series": "On CdF₂(111), one Cd atom takes 1 of an anionic ligand in exchange for the surface's halide", "what_changes": "the ligand", "here": "Cl"}, {"series": "On CdF₂(111), one Cd atom takes one Cl after another", "what_changes": "their number", "here": 1}], "method": {"slab": "The slab was cut from the crystal, at r²SCAN+rVV10's lattice, as a stoichiometric and nonpolar one whose ending the learned potential PET-MAD chose. Both its sides were relaxed in r²SCAN+rVV10 before its lowest atoms were held. For this record DFT relaxed all but the 24 held atoms of the slab's 108 (Cd₃₆F₇₂), in a periodic cell of 13.14 by 13.14 Å at 60° (1.50 nm²) that is 27.5 Å high.", "dft": "Plane-wave PAW DFT in our DFT code, with a cutoff of 570 eV (around which the plane waves fade out), the Γ point alone, Gaussian smearing of 0.02 eV and a dipole correction. Each gas is one molecule in a box, at the same cutoff. Structures were converged on r²SCAN+rVV10's own forces, to 0.03 eV/Å unless a doubt says otherwise, by our optimiser, in which a learned potential only chooses the next point. Each energy is then a single point with a search for lower electronic states, magnetic ones included. The values in HSE06-D3(BJ), rev-vdW-DF2, RPBE and ωB97M-V are such single points on r²SCAN+rVV10's structures, and not those methods' own minima or saddles. RPBE has no dispersion term, so can put a state that dispersion binds, as it does a large adsorbed molecule, far too high.", "search": "Each changed surface was searched with the potential PET-MAD-S 1.6, learned from r²SCAN without spin, with D3(BJ) added, in 144 to 480 relaxations from random starts, short hot dynamics, ligands placed anew and hops of anions. Only forms in which every ligand is whole and bonded to the reacting atom, and no other metal atom has moved by over 1.6 Å, were counted. Those counts include a deeper search, from new starts and with more moves of anions, for the surface without its Cd atom and 2 F. The vacancy was also searched without the limit on moves, which gained 0.1 eV at most. Molecules' shapes and spins were searched with the learned potential OrbMol-v2. DFT relaxed the lowest one or few of each, and its own lowest is given. A lower form may exist.", "crystal": "The bulk crystal is CdF₂ in the space group Fm-3m, relaxed in r²SCAN+rVV10, with a 7×7×7 mesh of k-points."}, "known_errors": ["This sort missed our check against the temperatures at which chlorosilanes and TiCl₄ begin to etch fluoride powders, which tests only an order. Over 17 cases, the energy of an atom's whole removal from one flat face in r²SCAN+rVV10 put 28 of 38 like pairs (74%) in the measured order, where the mark was 75% and chance gives 50%. Those cases rest on seven slabs, and no other ligand or sort of surface was tested.", "A search with twice the effort and another seed led DFT to a form of one of the changed surfaces over 0.1 eV lower in 11 of 46 repeated cases (by up to 1.33 eV). Those repeats were made without any deeper search. On halides, slabs with 1.5 to 2.1 times the atoms changed 12 cases' energies by 0.076 eV on average (2.1% of their mean size), and by at most 0.22. VASP, on the same structures and where it found the same total moments, changed 26 cases' energies by 0.035 eV on average (1.3% of their mean size), and by at most 0.18. A finer k-mesh changed 24 cases' energies by 0.007 eV on average (0.2% of their mean size), and by at most 0.08.", "With two or more ligands on the atom, one search alone can miss a far lower form. ", "Molecules and crystals passed our check of the changes between like cases, against measured or tabulated enthalpies, which include the vibrations that these energies lack. r²SCAN+rVV10's mean errors, with their shares of the enthalpies' mean size, were 0.17 eV (5%) for 19 sublimations of halides, 0.10 eV (9%) for 13 gaseous dimers and adducts, 0.31 eV (33%) for 9 gas reactions that each exchange two to four F for Cl (half of it from InF₃ alone) and 0.33 eV (35%) for 4 reactions that form gaseous acetylacetonates. In the first two groups its values mostly lie above the enthalpies. On r²SCAN+rVV10's structures the four shares were 4, 8, 50 and 52% in HSE06-D3(BJ); 11, 10, 39 and 46% in rev-vdW-DF2; 43, 42, 41 and 53% in RPBE; 4, 5, 35 and 24% in ωB97M-V.", "Energies are electronic ones, extrapolated to no smearing, with no zero-point, thermal or entropy terms and no spin–orbit coupling. They hold for this slab and coverage, and the slab's size wasn't varied for this case.", "These are differences between minima. No barrier was calculated, nor any decomposition of the ligands, and each gas is the one written molecule, though some would condense or form larger ones."], "values": [{"quantity": "energy to take up the last ligand from its acid", "definition": "[the starting surface] + HCl → [the surface with 1 Cl on its Cd atom and 1 F fewer] + HF", "eV": {"r²SCAN+rVV10": -0.76, "HSE06-D3(BJ)": -0.91, "rev-vdW-DF2": -0.73, "RPBE": -0.52, "ωB97M-V": -0.76}, "agreement": "The 4 methods with dispersion agree on the sign, and span 0.18 eV, or 24% of r²SCAN+rVV10's value. RPBE, without dispersion, has the same sign as r²SCAN+rVV10."}, {"quantity": "energy for the atom to leave with its ligands", "definition": "[the surface with 1 Cl on its Cd atom and 1 F fewer] → [the surface without its Cd atom and 2 F] + CdFCl", "eV": {"r²SCAN+rVV10": 4.71, "HSE06-D3(BJ)": 4.2, "rev-vdW-DF2": 3.72, "RPBE": 2.16, "ωB97M-V": 4.61}, "agreement": "The 4 methods with dispersion agree on the sign, and span 0.99 eV, or 21% of r²SCAN+rVV10's value. RPBE, without dispersion, has the same sign as r²SCAN+rVV10."}, {"quantity": "energy for the atom to leave as its plain halide", "definition": "[the starting surface] → [the surface without its Cd atom and 2 F] + CdF₂", "eV": {"r²SCAN+rVV10": 4.79, "HSE06-D3(BJ)": 4.23, "rev-vdW-DF2": 3.79, "RPBE": 2.42, "ωB97M-V": 4.73}, "agreement": "The 4 methods with dispersion agree on the sign, and span 1.00 eV, or 21% of r²SCAN+rVV10's value. RPBE, without dispersion, has the same sign as r²SCAN+rVV10."}, {"quantity": "energy of the whole removal from this site", "definition": "[the starting surface] + HCl → [the surface without its Cd atom and 2 F] + CdFCl + HF", "eV": {"r²SCAN+rVV10": 3.94, "HSE06-D3(BJ)": 3.29, "rev-vdW-DF2": 2.99, "RPBE": 1.64, "ωB97M-V": 3.84}, "agreement": "The 4 methods with dispersion agree on the sign, and span 0.95 eV, or 24% of r²SCAN+rVV10's value. RPBE, without dispersion, has the same sign as r²SCAN+rVV10."}, {"quantity": "energy of the whole removal from the bulk crystal", "definition": "[one Cd atom's share of the bulk crystal] + HCl → CdFCl + HF", "eV": {"r²SCAN+rVV10": 2.47, "HSE06-D3(BJ)": 2.02, "rev-vdW-DF2": 1.74, "RPBE": 0.73, "ωB97M-V": 2.33}, "agreement": "The 4 methods with dispersion agree on the sign, and span 0.73 eV, or 30% of r²SCAN+rVV10's value. RPBE, without dispersion, has the same sign as r²SCAN+rVV10."}, {"quantity": "energy to take up the last ligand from another reagent", "definition": "[the starting surface] + SiCl₄ → [the surface with 1 Cl on its Cd atom and 1 F fewer] + SiFCl₃", "eV": {"r²SCAN+rVV10": -1.31, "HSE06-D3(BJ)": -1.34, "rev-vdW-DF2": -1.21, "RPBE": -0.98, "ωB97M-V": -1.29}, "agreement": "The 4 methods with dispersion agree on the sign, and span 0.13 eV, or 10% of r²SCAN+rVV10's value. RPBE, without dispersion, has the same sign as r²SCAN+rVV10."}, {"quantity": "energy of the whole removal from this site by that reagent", "definition": "[the starting surface] + SiCl₄ → [the surface without its Cd atom and 2 F] + CdFCl + SiFCl₃", "eV": {"r²SCAN+rVV10": 3.4, "HSE06-D3(BJ)": 2.85, "rev-vdW-DF2": 2.51, "RPBE": 1.18, "ωB97M-V": 3.32}, "agreement": "The 4 methods with dispersion agree on the sign, and span 0.89 eV, or 26% of r²SCAN+rVV10's value. RPBE, without dispersion, has the same sign as r²SCAN+rVV10."}], "states": {"about": "All of these are r²SCAN+rVV10's, unless a key names another method. An atom's number is its place in the cell, and a bonded neighbour is any atom within about 1.3 times the sum of the covalent radii. A slab's gap and edges are those of the whole thin slab at its k-points, surface states and underside included, so they aren't the material's own. Where a molecule has no bound empty level, its LUMO is a state of its box. The dipole is the whole cell's, and is positive where its positive end is on top. Numbers differ from state to state. Positions are those of the reacting atom, its ligands and their bonded neighbours, or of the atoms around a vacancy, with the vacuum along +z.", "each": [{"state": "the starting surface", "formula": "Cd₃₆F₇₂", "bonded_neighbours_Å": {"Cd30": "F82 2.32, F85 2.32, F83 2.33, F94 2.33, F49 2.33, F80 2.33, F92 2.33"}, "bonds_that_tie_it_to_the_surface_Å": {"Cd30": [2.32, 2.32, 2.33, 2.33, 2.33, 2.33, 2.33]}, "bader_charges_e": {"Cd30": 1.53}, "gap_eV": {"r²SCAN+rVV10": 3.99, "HSE06-D3(BJ)": 5.39}, "band_edges_from_the_vacuum_eV": {"r²SCAN+rVV10": {"highest_filled": -8.62, "lowest_empty": -4.63}, "HSE06-D3(BJ)": {"highest_filled": -9.58, "lowest_empty": -4.19}}, "dipole_e_Å": 0.01, "positions_Å": "Cd30 3.29 5.69 13.00; F49 1.09 5.69 12.21; F80 3.29 5.69 10.67; F82 4.38 3.79 12.22; F83 4.38 7.59 12.22; F85 2.19 7.59 13.78; F92 2.18 3.79 13.78; F94 5.47 5.69 13.78"}, {"state": "the surface with 1 Cl on its Cd atom and 1 F fewer", "formula": "Cd₃₆ClF₇₁", "bonded_neighbours_Å": {"Cd30": "F49 2.29, F85 2.31, F92 2.31, F80 2.33, F82 2.34, F83 2.35, Cl108 2.67"}, "bonds_that_tie_it_to_the_surface_Å": {"Cd30": [2.29, 2.31, 2.31, 2.33, 2.34, 2.35]}, "ligands'_bonds_to_metal_atoms_Å": ["Cl: Cl108–Cd30 2.67, Cl108–Cd31 2.67, Cl108–Cd35 2.67"], "rise_from_its_starting_place_Å": 0.02, "bader_charges_e": {"Cd30": 1.48, "Cl108": -0.6}, "gap_eV": {"r²SCAN+rVV10": 3.65, "HSE06-D3(BJ)": 4.75}, "band_edges_from_the_vacuum_eV": {"r²SCAN+rVV10": {"highest_filled": -8.34, "lowest_empty": -4.69}, "HSE06-D3(BJ)": {"highest_filled": -9.0, "lowest_empty": -4.26}}, "dipole_e_Å": -0.05, "positions_Å": "Cd30 3.21 5.69 13.02; Cd31 6.61 7.65 13.01; Cd35 6.60 3.73 13.02; F49 1.07 5.69 12.22; F80 3.27 5.69 10.69; F82 4.39 3.82 12.24; F83 4.40 7.56 12.24; F85 2.16 7.61 13.77; F92 2.15 3.78 13.77; Cl108 5.47 5.69 14.43"}, {"state": "HCl", "formula": "HCl", "bonded_neighbours_Å": {"H1": "Cl2 1.28"}, "bader_charges_e": {"H1": 0.29, "Cl2": -0.29}}, {"state": "HF", "formula": "HF", "bonded_neighbours_Å": {"H1": "F2 0.92"}, "bader_charges_e": {"H1": 0.72, "F2": -0.72}}, {"state": "the surface without its Cd atom and 2 F", "formula": "Cd₃₅F₇₀", "other_starts_relaxed_by_dft_lie_higher_by_eV": [0.18, 0.27], "bonded_neighbours_Å": {"F79": "Cd29 2.22, Cd6 2.25, Cd28 2.25", "F82": "Cd30 2.22, Cd7 2.22, Cd29 2.38", "F48": "Cd24 2.19, Cd23 2.25, Cd6 2.33", "F81": "Cd34 2.19, Cd32 2.25, Cd28 2.33", "F90": "Cd32 2.18, Cd23 2.18", "Cd23": "F90 2.18, F48 2.25, F88 2.33, F73 2.34, F49 2.37, F78 2.39", "Cd32": "F90 2.18, F81 2.25, F93 2.33, F83 2.34, F80 2.37, F78 2.39", "Cd7": "F82 2.22, F44 2.24, F71 2.24, F86 2.27, F45 2.28, F91 2.31"}, "gap_eV": {"r²SCAN+rVV10": 3.49, "HSE06-D3(BJ)": 4.94}, "dipole_e_Å": 0.08, "positions_Å": "Cd7 3.45 9.62 12.95; Cd23 0.04 3.79 13.03; Cd32 3.27 1.93 13.03; F48 0.89 5.75 12.31; F79 3.29 5.69 10.60; F81 4.53 3.65 12.31; F82 4.47 7.74 12.34; F90 1.91 3.31 14.03"}, {"state": "CdFCl", "formula": "CdClF", "bonded_neighbours_Å": {"Cd1": "F2 1.93, Cl3 2.25"}, "bader_charges_e": {"Cd1": 1.21, "F2": -0.68, "Cl3": -0.53}, "homo_lumo_gap_eV": {"r²SCAN+rVV10": 5.16, "HSE06-D3(BJ)": 6.1}, "positions_Å": "Cd1 7.90 8.07 8.10; F2 6.66 8.92 9.31; Cl3 9.34 7.08 6.69"}, {"state": "CdF₂", "formula": "CdF₂", "bonded_neighbours_Å": {"Cd1": "F3 1.92, F2 1.92"}, "bader_charges_e": {"Cd1": 1.34, "F3": -0.67}}, {"state": "SiCl₄", "formula": "SiCl₄", "bonded_neighbours_Å": {"Si1": "Cl3 2.02, Cl2 2.02, Cl5 2.02, Cl4 2.02"}, "bader_charges_e": {"Si1": 3.03, "Cl5": -0.76}}, {"state": "SiFCl₃", "formula": "SiCl₃F", "bonded_neighbours_Å": {"Si1": "F2 1.57, Cl3 2.01, Cl4 2.01, Cl5 2.01"}, "bader_charges_e": {"Si1": 3.14, "F2": -0.86, "Cl5": -0.76}}]}, "run_times": ["r²SCAN+rVV10 relaxation in our DFT code, with the learned potential PET-MAD choosing the steps, 8 runs (105 to 108 atoms): 30 to 84 s each on 16 vCPUs (AMD EPYC, Intel Xeon).", "r²SCAN+rVV10 single point in our DFT code, with a search for lower electronic states, 8 runs (105 to 108 atoms): 50 to 136 s each on 16 vCPUs (AMD EPYC, Intel Xeon).", "search for low forms with the learned potential PET-MAD and D3(BJ), 5 runs (105 to 108 atoms): 926 to 3,679 s each on 16 vCPUs (AMD EPYC, Intel Xeon).", "search for low forms with the learned potential PET-MAD and D3(BJ) (108 atoms): 2,340 s on 32 vCPUs (AMD EPYC).", "rev-vdW-DF2 single point in our DFT code, with a search for lower electronic states, 4 runs (105 to 108 atoms): 38 to 128 s each on 16 vCPUs (AMD EPYC, Intel Xeon 6975P-C).", "RPBE single point in our DFT code, with a search for lower electronic states, 4 runs (105 to 108 atoms): 29 to 73 s each on 16 vCPUs (AMD EPYC, Intel Xeon).", "HSE06-D3(BJ) single point in our DFT code, with a search for lower electronic states, 3 runs (105 to 108 atoms): 15 to 16 s each on one H200.", "ωB97M-V single point in our DFT code, with a search for lower electronic states, 3 runs (105 to 108 atoms): 32 to 40 s each on one H200.", "HSE06-D3(BJ) single point in our DFT code, with a search for lower electronic states (108 atoms): 15 s on one H100.", "ωB97M-V single point in our DFT code, with a search for lower electronic states (108 atoms): 36 s on one H100.", "search for a molecule's low forms with the learned potential OrbMol-v2, 6 runs (2 to 5 atoms): 9 to 18 s each on 8 vCPUs (AMD EPYC).", "r²SCAN+rVV10 relaxation of a molecule in our DFT code, with the learned potential OrbMol-v2 choosing the steps, 6 runs (2 to 5 atoms): 12 to 35 s each on 16 vCPUs (AMD EPYC).", "r²SCAN+rVV10 single point of a molecule in our DFT code, with a search for lower electronic states, 6 runs (2 to 5 atoms): 31 to 37 s each on 8 vCPUs (AMD EPYC).", "rev-vdW-DF2 single point of a molecule in our DFT code, with a search for lower electronic states, 6 runs (2 to 5 atoms): 18 to 48 s each on 8 vCPUs (AMD EPYC, Intel Xeon).", "RPBE single point of a molecule in our DFT code, with a search for lower electronic states, 6 runs (2 to 5 atoms): 9 to 36 s each on 8 vCPUs (AMD EPYC, Intel Xeon).", "HSE06-D3(BJ) single point of a molecule in our DFT code, with a search for lower electronic states, 6 runs (2 to 5 atoms): 17 to 60 s each on 8 vCPUs (AMD EPYC, Intel Xeon).", "ωB97M-V single point of a molecule in our DFT code, with a search for lower electronic states, 6 runs (2 to 5 atoms): 60 to 140 s each on 8 vCPUs (AMD EPYC, Intel Xeon).", "r²SCAN+rVV10 single point of the bulk crystal in our DFT code, with a search for lower electronic states (3 atoms): 3 s on 16 vCPUs (AMD EPYC).", "rev-vdW-DF2 single point of the bulk crystal in our DFT code, with a search for lower electronic states (3 atoms): 5 s on 16 vCPUs (AMD EPYC).", "RPBE single point of the bulk crystal in our DFT code, with a search for lower electronic states (3 atoms): 4 s on 16 vCPUs (AMD EPYC).", "HSE06-D3(BJ) single point of the bulk crystal in our DFT code, with a search for lower electronic states (3 atoms): 40 s on 16 vCPUs (AMD EPYC).", "ωB97M-V single point of the bulk crystal in our DFT code, with a search for lower electronic states (3 atoms): 17 s on one H200."]}